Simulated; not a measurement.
{"formula": "Ba3Pd2Au4", "space_group": "C2/m", "property": "Bader charges", "method": {"name": "r²SCAN, with Bader's analysis of the density", "program": "our DFT code", "known_error": "In our tests on over 100 crystals, our DFT code's and VASP's mean charges of an element differed by 0.01 e in the median, and by about 0.3 e at most, in perchlorates, where our DFT code's match a calculation with all the electrons."}, "notes": ["A Bader charge is not an oxidation state: in a salt it's usually smaller, and in an alloy it also counts how the atoms share the space.", "Our own script averages the atoms' charges, and gives any maximum of the density on a bond between two like atoms of a non-metal or metalloid to those atoms.", "Electrons between the atoms, as in an electride, count as an atom's unless the density has a maximum there.", "The values leave out spin–orbit coupling."], "structure": {"cell": {"a": 11.849, "b": 4.737, "c": 9.228, "beta": 106.08}, "sites": [["Ba", "2a", 0, 0, 0], ["Ba", "4i", 0.3311, 0, 0.3373], ["Pd", "4i", 0.3923, 0, 0.7222], ["Au", "4i", 0.055, 0, 0.3837], ["Au", "4i", 0.28, 0, 0.94]], "relaxed_in": "r²SCAN", "starting_structure": "a calculated one from the Alexandria database"}, "values": {"mean_charges_e": {"Ba": 1.36, "Pd": -0.6, "Au": -0.72}, "mean_basin_volumes_Å3": {"Ba": 26.3, "Pd": 26.2, "Au": 29.3}}, "ground_state": {"method": "r²SCAN", "program": "our DFT code", "energy_above_hull_meV_per_atom": 24, "magnetic_order": "none"}, "run_times": {"this_property": ["Our DFT code, r²SCAN single point with Bader charges (9 atoms, 450 k-points): 13 s on 16 vCPUs (AMD EPYC)."]}}